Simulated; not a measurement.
{"series": "Adatoms on Mo(110) with Mn in a quarter of its top layer", "what_changes": "the adatom", "about": "These values are gathered from the members' own records, and the series may have further members that aren't given here. A pair of members is compared in the methods that have both. The methods disagree on it if two put it in opposite orders, each by more than any stated margin, and it's otherwise too close to tell if one is within that margin. Signs are counted likewise. A percentage is null where the mean size is within the margin. Agreement between methods doesn't show that they're right.", "quantities": [{"quantity": "barrier for hopping, in the easiest direction, in eV", "methods_and_checks": ["Plane-wave PAW in the DFT code. Sites and paths were searched on a learned potential that was corrected to each member's first method, and were converged in every semilocal one, while any hybrid's values are single points. A barrier for hopping is the highest saddle on the lowest route that was found from the adatom's lowest site to a copy of it, less that site's energy. On flat faces, mostly of metals, r²SCAN+rVV10's barriers have a median error of 26% against 87 measurements, which misses our mark of 20%. No strained, capped, alloyed or partly covered metal was among them."], "members": [{"member": "Co", "note": "Its own record lists a doubt.", "PBEsol": 0.631, "r²SCAN+rVV10": 0.521, "RPBE": 0.473}, {"member": "Cu", "PBEsol": 0.409, "r²SCAN+rVV10": 0.369, "RPBE": 0.293}, {"member": "Mo", "PBEsol": 1.106, "r²SCAN+rVV10": 0.399, "RPBE": 0.698}, {"member": "Ru", "note": "Its own record lists a doubt.", "PBEsol": 0.813, "r²SCAN+rVV10": 0.868, "RPBE": 0.649}, {"member": "W", "PBEsol": 1.316, "r²SCAN+rVV10": 0.596, "RPBE": 0.893}], "agreement": {"margin": 0.02, "all methods": {"on_each_member's_sign": {"agree": 5, "disagree": 0}, "on_each_pair's_order": {"agree": 7, "disagree": 3}}, "r²SCAN+rVV10 against PBEsol": {"on_each_member's_sign": {"agree": 5, "disagree": 0}, "on_each_pair's_order": {"agree": 7, "disagree": 3}, "mean_difference": -0.304, "mean_absolute_difference_as_percent_of_the_mean_size": 38.2, "mean_absolute_difference_in_changes_between_members_as_percent_of_their_mean_size": 96.9}, "RPBE against PBEsol": {"on_each_member's_sign": {"agree": 5, "disagree": 0}, "on_each_pair's_order": {"agree": 10, "disagree": 0}, "mean_difference": -0.254, "mean_absolute_difference_as_percent_of_the_mean_size": 29.7, "mean_absolute_difference_in_changes_between_members_as_percent_of_their_mean_size": 37.7}}}, {"quantity": "barrier for exchange with a surface atom, in eV", "methods_and_checks": ["Plane-wave PAW in the DFT code. Sites and paths were searched on a learned potential that was corrected to each member's first method, and were converged in every semilocal one, while any hybrid's values are single points. In an exchange the adatom takes a surface atom's place, and that atom becomes the adatom. On flat faces, mostly of metals, r²SCAN+rVV10's barriers have a median error of 26% against 87 measurements, which misses our mark of 20%. No strained, capped, alloyed or partly covered metal was among them."], "members": [{"member": "Co", "note": "Its own record lists a doubt.", "PBEsol": 0.934}, {"member": "Mo", "PBEsol": 1.282, "r²SCAN+rVV10": 2.112, "RPBE": 1.666}, {"member": "W", "PBEsol": 1.356, "r²SCAN+rVV10": 2.157, "RPBE": 1.723}], "agreement": {"margin": 0.02, "all methods": {"on_each_member's_sign": {"agree": 2, "disagree": 0}, "on_each_pair's_order": {"agree": 1, "disagree": 0}}, "r²SCAN+rVV10 against PBEsol": {"on_each_member's_sign": {"agree": 2, "disagree": 0}, "on_each_pair's_order": {"agree": 1, "disagree": 0}, "mean_difference": 0.816, "mean_absolute_difference_as_percent_of_the_mean_size": 61.8, "mean_absolute_difference_in_changes_between_members_as_percent_of_their_mean_size": 39.2}, "RPBE against PBEsol": {"on_each_member's_sign": {"agree": 2, "disagree": 0}, "on_each_pair's_order": {"agree": 1, "disagree": 0}, "mean_difference": 0.375, "mean_absolute_difference_as_percent_of_the_mean_size": 28.5, "mean_absolute_difference_in_changes_between_members_as_percent_of_their_mean_size": 23.0}}}, {"quantity": "adsorption energy, in eV", "methods_and_checks": ["Plane-wave PAW in the DFT code. Sites and paths were searched on a learned potential that was corrected to each member's first method, and were converged in every semilocal one, while any hybrid's values are single points. An adsorption energy is from the clean slab and the free atom, and is negative where the atom binds. Against 26 measured adsorption energies of metal atoms, nearly all on metals, r²SCAN+rVV10's median error is 26% (0.53 eV; always guessing the measured median gives 15%), and it binds too strongly in 21. That misses our mark of 10%."], "members": [{"member": "Co", "note": "Its own record lists a doubt.", "PBEsol": -5.254, "r²SCAN+rVV10": -4.141, "RPBE": -3.874}, {"member": "Cu", "PBEsol": -3.813, "r²SCAN+rVV10": -3.684, "RPBE": -2.922}, {"member": "Mo", "PBEsol": -6.204, "r²SCAN+rVV10": -4.452, "RPBE": -4.644}, {"member": "Ru", "note": "Its own record lists a doubt.", "PBEsol": -7.199, "r²SCAN+rVV10": -6.086, "RPBE": -5.641}, {"member": "W", "PBEsol": -7.699, "r²SCAN+rVV10": -6.16, "RPBE": -6.098}], "agreement": {"margin": 0.02, "all methods": {"on_each_member's_sign": {"agree": 5, "disagree": 0}, "on_each_pair's_order": {"agree": 10, "disagree": 0}}, "r²SCAN+rVV10 against PBEsol": {"on_each_member's_sign": {"agree": 5, "disagree": 0}, "on_each_pair's_order": {"agree": 10, "disagree": 0}, "mean_difference": 1.13, "mean_absolute_difference_as_percent_of_the_mean_size": 18.7, "mean_absolute_difference_in_changes_between_members_as_percent_of_their_mean_size": 37.8}, "RPBE against PBEsol": {"on_each_member's_sign": {"agree": 5, "disagree": 0}, "on_each_pair's_order": {"agree": 10, "disagree": 0}, "mean_difference": 1.4, "mean_absolute_difference_as_percent_of_the_mean_size": 23.2, "mean_absolute_difference_in_changes_between_members_as_percent_of_their_mean_size": 16.5}}}]}